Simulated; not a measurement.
{"formula": "BiGaIr2S6", "space_group": "P2_1/m", "property": "point defect", "of": {"defect": "Si on Ga's site"}, "method": {"name": "HSE06 supercell at one k-point, with the atoms held where r²SCAN left them after a search in PBEsol, and corrected for its size", "program": "VASP 6.6.1, with our DFT code for the band gap and the permittivities, and pydefect 0.10.1 for the correction"}, "notes": ["Charges from +1 to −1 were calculated, in a supercell of 60 atoms whose images lie 10.6 Å apart. There, at one mean-value k-point, away from Γ, VASP relaxed twelve defect structures with PBEsol, and then, with r²SCAN, the best at each charge that the defect held. A relaxation stops, often at its first step in the second functional, once it is predicted to gain under 4 meV more in the first or 8 meV in the second, and that gain is counted. One that runs out of steps may have up to 50 meV left. The size correction (after Kumagai and Oba) uses a static permittivity of 13 to 26 by axis.", "This method can miss carriers that trap themselves on low-spin Co in its oxides, so it may miss one on Ir here, and a shallow level may in truth be deep.", "Only the nearest neighbours are listed, so longer bonds may be left out.", "A shallow level's depth isn't the hybrid's own, since the model takes its mass and permittivity from the study in r²SCAN."], "caution": "Some of these results are doubtful; see the notes after them.", "structure": {"cell": {"a": 10.56, "b": 3.683, "c": 11.565, "beta": 116.24}, "sites": [["Bi", "2e", 0.0995, 0.25, 0.372], ["Ga", "2e", 0.6623, 0.25, 0.9211], ["Ir", "2e", 0.2516, 0.25, 0.7526], ["Ir", "2e", 0.4572, 0.25, 0.3532], ["S", "2e", 0.0499, 0.25, 0.7963], ["S", "2e", 0.2537, 0.25, 0.1446], ["S", "2e", 0.4587, 0.25, 0.7228], ["S", "2e", 0.6322, 0.25, 0.5699], ["S", "2e", 0.6399, 0.25, 0.107], ["S", "2e", 0.8554, 0.25, 0.3917]], "relaxed_in": "r²SCAN", "starting_structure": "a calculated one from the Open Quantum Materials Database"}, "values": {"host_band_gap_eV": 1.65, "stable_charges": [1, 0], "transition_levels": [{"charges": "+1/0", "above_valence_band_eV": 1.6, "below_conduction_band_eV": 0.05, "kind": "shallow donor"}]}, "ground_state": {"method": "r²SCAN", "program": "our DFT code", "energy_above_hull_meV_per_atom": 28, "magnetic_order": "none"}, "notes_on_the_results": {"notes": ["VASP then ran HSE06 on three of the defect's structures and on the perfect cell, with the atoms held. Those are the states that were stable in r²SCAN or might become so, and the hybrid hasn't tested any other charge. The valence-band top is the perfect cell's highest level, moved by r²SCAN's step from its k-point to the true top, and the gap of 1.6 eV is HSE06's by our DFT code. These values leave out spin–orbit coupling, which narrows the ground state's gap by 0.07 eV.", "As the Fermi level rises through the gap, the defect's charge goes from +1 to 0. (+1/0) is shallow: no deeper state of its electron was found, and a hydrogen-like model with a calculated band mass of 0.97 free-electron masses binds it by roughly 0.046 eV. No negative state was found to be stable in the gap (though the crossing (+1/−1) lies only 0.09 eV inside the conduction band).", "Counting from the valence-band top, the study from r²SCAN's energies, in the same gap, has (+1/0) shallow, about 0.046 eV from the conduction-band bottom by a hydrogen-like model; (0/−1) at 1.62 eV.", "At a charge of +1, it has 4 S at 2.15 to 2.22 Å, where Ga had 4 S at 2.26 to 2.35 Å.", "In HSE06 some of the charge is in a band at a charge of 0, so that state is left out.", "These further numbers aren't settled. A state at a charge of 0 isn't counted, since some of the charge is in a band. If it is counted, then by HSE06's own states, at +1, 0 and −1, (+1/0) lies 0.14 eV below the conduction-band bottom. The energy of so spread an electron depends on the cell. At its one k-point, the perfect crystal's lowest empty level lies 0.12 eV above the conduction-band bottom, and the electron gains up to 0.11 eV by exchange with itself.", "The remaining notes are on the crystal's structure and ground state.", "Spin–orbit coupling narrows the gap in r²SCAN little, if at all. In our tests on such compounds of Pb, Bi or Po, that gap was typically 20 to 30% narrower than HSE06's, which may itself be too wide."], "on_the_method": {"known_error": "Twenty donors' levels were 0.13 eV from measured ones on average, but the eight deeper than 0.1 eV were 0.3 off and the worst 1.2."}}, "run_times": {"this_property": ["Our DFT code, r²SCAN single point (20 atoms, 24 k-points): 22 s on 4 vCPUs (AMD EPYC).", "Our DFT code, r²SCAN single point (20 atoms, 100 k-points): 16 s on 16 vCPUs (AMD EPYC).", "Our DFT code, HSE06 single point with band energies (20 atoms, 48 k-points, bands at 4 k-points): 3.1 min on 32 vCPUs (AMD EPYC).", "Our DFT code, r²SCAN single point with band energies (20 atoms, 70 k-points, bands at 4 k-points): 10 s on 16 vCPUs (AMD EPYC).", "Our DFT code, r²SCAN DFPT Γ-point phonons, permittivity and Born charges with their ground state (20 atoms, 70 k-points, further k-points of its own for the field's response): 3.5 min on 16 vCPUs (AMD EPYC).", "pydefect, finite-size charge corrections, 13 runs: 2 to 4 s each on 4 vCPUs, summing to 37 s.", "Its runs, timed or not, include those on the perfect crystal, and the semilocal search for the defect's structures."]}}